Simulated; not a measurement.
{"step": "Al(N(CH3)2)(dmap)* → Al(dmap)* + N(CH3)2*", "abbreviations": {"dmap": "1-dimethylamino-2-propoxide, C5H12NO"}, "face": "Ni₂Al₃(10-11)", "about": "Part of a network of reactions for the thermal atomic layer deposition of Ni2Al3 on itself. The slab was cut from the crystal at rev-vdW-DF2's lattice (a = 4.023, c = 4.895 Å), and is 8.5 Å thick, with its lowest 56% of atoms held and Al outermost. In rev-vdW-DF2 it had the lowest surface energy of 27 endings of 9 low-index faces that aren't polar, each in its smallest cell, at chemical potentials midway between those of the film's equilibria with its two neighbouring solids. In rev-vdW-DF2's tests of this slab with Cl, CO and an adatom, a finer k-mesh than the energies' moved an energy of adsorption by up to 0.01 eV (0.9%), a wider cell (where the site was the same) by 0.01 eV (0.9%), and more held layers by 0.04 eV (2.9%), where the percentages are of those energies' mean size.", "method": "Plane-wave PAW DFT in our DFT code. rev-vdW-DF2 made the structures and vibrations, from starts that learned potentials proposed, and r²SCAN+rVV10, optB88-vdW and RPBE are single points on those structures. optB88-vdW is close kin to rev-vdW-DF2, so their agreement shows little, and RPBE has no dispersion, so it binds large fragments too weakly. A star marks what is adsorbed. Each fragment is alone in its cell on a clean face, where a film that grows is crowded and rough. Energies are electronic, with no zero-point energy unless they say so. The slab is Al96Ni48, with its lowest 80 atoms held, in a cell of 1.93 nm² by 27.5 Å, with a dipole correction. Its k-mesh is 2×2 shifted for structures and 3×3 for energies, which are extrapolated from a Gaussian smearing of 0.2 eV. Each energy had a search for lower electronic states. rev-vdW-DF2's also tested for a magnet, and the other methods have spin only where it found one. Wavenumbers are with the slab held still, so by the reduced mass the stretch of a bond to one of its atoms is too low, by up to about half where that atom is much the lighter. Reactants and products are each at their lowest found, and apart, from runs that aren't among those timed here. Atoms count as bonded within 1.22 times the sum of their covalent radii plus 0.1 Å, and hollows of different stacking aren't told apart.", "search": "The learned potential PET-MAD began 18 scans and 40 guesses with the bonds half made, and refined the lowest, which it also tried at 24 other places. Another learned potential climbed from 32 copies of the lowest tops. DFT tried 4 of the lowest paths, and a lower one may exist. Moves between sites and conformers are taken to be faster than the step. One calculator jumped between all these structures, which is the likely cause of any warning on its trajectory's energy.", "known_errors": ["Against 15 barriers of small molecules on Ru, Rh, Ir and NiAl, derived from measurements (three are those of functionals that match molecular beams, one of them RPBE), the mean absolute error was 0.41 eV (46% of the mean size) in rev-vdW-DF2, 0.50 (55%) in r²SCAN+rVV10, 0.35 (39%) in optB88-vdW and 0.16 (18%) in RPBE. On average rev-vdW-DF2 put the 7 from the gas 0.56 eV (77%) too low, the 5 splittings on the surface 0.29 eV (31%) too low and the 3 recombinations 0.28 eV (22%) too high. In rev-vdW-DF2, 29 differences between them of over 0.2 eV (0.87 on average) were 58% off, and 86% had the right sign. So rev-vdW-DF2 missed our pass mark (0.2 eV and 25%, with differences under 50% off and 85% right in sign). RPBE met it. Trends between faces are barely tested. No measured case had a halogen, a precursor or a large ligand, or was on Mo or a silicide.", "In all 26 whole reactions that were checked against tabulated enthalpies (of metal halides, carbonyls and RuO₄), all four methods put the way from the gaseous precursor to the film too far uphill, by a mean 1.6 to 1.9 eV a molecule (47% to 57% of the mean size). Their spread doesn't show this error, and how it's shared among the steps is unknown.", "A random 162 steps were searched again on PET-MAD alone, about three times as hard and from another seed. In rev-vdW-DF2 its top was over 0.1 eV lower (about 14% of a typical barrier) in 24, and that much higher in 11. Only 10 of the lower ones were converged saddles that lead to the products, and those were at most 0.5 eV lower.", "As a test of the program alone, VASP made r²SCAN+rVV10 single points on the same structures for 1099 steps of smaller fragments without spin. Its barriers differed from our DFT code's by a mean 0.004 eV (0.6% of their mean size), and by at most 0.03."], "outcome": "The top is a saddle that was converged on DFT's forces, with a negative curvature along its mode. DFT relaxations from its two sides gave the structures before and after it. Those could stop at 0.05 eV/Å, so either may be a shelf and no true minimum.", "top_above_the_reactants_eV": {"rev-vdW-DF2": 1.06, "r²SCAN+rVV10": 1.22, "optB88-vdW": 1.08, "RPBE": 0.92, "range": "0.30 eV, 28% of their mean size (0.16 eV without RPBE)"}, "reaction_energy_eV": {"rev-vdW-DF2": 0.06, "r²SCAN+rVV10": 0.11, "optB88-vdW": 0.1, "RPBE": -0.22, "range": "0.33 eV, 269% of their mean size (0.05 eV without RPBE)", "signs": "differ, but only by RPBE's"}, "rates": {"about": "By transition-state theory, at kT/h over the highest in free energy of the top and the two sides, with no tunnelling, diffusion or count of equivalent paths. Where two fragments meet, a constant is per site, and is to be multiplied by both coverages. The adsorbate's atoms vibrate harmonically on a rigid slab, with imaginary modes and those under 50 cm⁻¹ raised to that, which understates the entropy of what is loosely bound.", "°C": [200, 300, 400], "forward": {"rev-vdW-DF2_zero_point_change_to_the_top_eV": -0.06, "rev-vdW-DF2_prefactor_over_the_top_at_300_°C_per_s": "1.9e+13", "log10_rate_constant_per_s": {"rev-vdW-DF2": [2.6, 4.5, 5.8], "r²SCAN+rVV10": [0.9, 3.1, 4.7], "optB88-vdW": [2.4, 4.4, 5.7], "RPBE": [4.1, 5.7, 6.9], "range": [3.2, 2.6, 2.2], "range_without_RPBE": [1.7, 1.4, 1.1]}}, "backward": {"rev-vdW-DF2_zero_point_change_to_the_top_eV": -0.04, "rev-vdW-DF2_prefactor_over_the_top_at_300_°C_per_s": "6.5e+12", "log10_rate_constant_per_s": {"rev-vdW-DF2": [2.5, 4.3, 5.6], "r²SCAN+rVV10": [1.4, 3.4, 4.8], "optB88-vdW": [2.8, 4.6, 5.8], "RPBE": [1.1, 3.1, 4.6], "range": [1.7, 1.5, 1.2], "range_without_RPBE": [1.4, 1.2, 1.0]}}}, "in_rev-vdW-DF2": {"apart": {"Al(N(CH3)2)(dmap)*": "Al to 3 Al; O to 1 Al; N to 1 Al", "Al(dmap)*": "Al to 3 Al; O to 1 Al", "N(CH3)2*": "N to 2 Al"}, "along_the_path": {"before": {"eV_against_the_top_on_the_structures_mesh": -0.76, "parting_Al1–N25_Å": 1.96, "bonded": "Al to 3 Al; O to 1 Al; N to 1 Al"}, "top": {"eV_against_the_top_on_the_structures_mesh": 0.0, "parting_Al1–N25_Å": 3.0, "bonded": "Al to 3 Al; O to 1 Al; N to 1 Al"}, "after": {"eV_against_the_top_on_the_structures_mesh": -0.85, "parting_Al1–N25_Å": 5.73, "bonded": "Al to 4 Al; O to 1 Al; N to 2 Al"}}, "at_the_top": {"bonds_to_the_slab_Å": {"Al1–Al(s)": [2.47, 2.86, 2.97], "O8–Al(s)": [1.93], "N25–Al(s)": [1.92]}, "own_bonds_Å": {"C2–C6": 1.52, "Al1–O8": 1.88, "C6–O8": 1.45, "C6–C9": 1.53, "Al1–N12": 2.09, "C9–N12": 1.49, "N12–C13": 1.48, "N12–C17": 1.49, "C21–N25": 1.46, "N25–C26": 1.46}, "bader_charge_e": -1.1, "bader_charges_e": {"Al1": 0.76, "C2": 0.01, "C6": 0.47, "O8": -1.44, "C9": 0.29, "N12": -1.14, "C13": 0.29, "C17": 0.27, "C21": 0.32, "N25": -1.33, "C26": 0.33}, "work_function_eV": {"clean": 3.88, "with_it": 2.75}, "largest_move_of_a_slab_atom_Å": 0.57, "wavenumbers_cm-1": "119i 50 55 73 81 106 112 127 144 152 186 198 209 228 237 243 252 268 275 291 295 303 362 405 411 480 487 491 530 587 811 836 898 911 913 981 1000 1031 1044 1068 1068 1079 1108 1110 1124 1163 1172 1194 1229 1262 1292 1315 1352 1360 1377 1392 1397 1401 1412 1416 1423 1424 1429 1432 1434 1442 1447 1452 1455 2811 2822 2843 2863 2864 2911 2916 2921 2927 2934 2945 2986 2988 3007 3012 3012 3034 3044", "structure_Å": "Al1 0.00 0.00 1.96; C2 -3.86 -0.02 3.43; H3 -4.54 -0.15 2.58; H4 -4.31 -0.53 4.30; H5 -3.79 1.06 3.64; C6 -2.49 -0.60 3.13; H7 -2.59 -1.67 2.88; O8 -1.87 0.07 2.00; C9 -1.54 -0.38 4.30; H10 -1.57 0.68 4.58; H11 -1.85 -0.98 5.18; N12 -0.14 -0.71 3.91; C13 0.84 -0.03 4.79; H14 1.85 -0.25 4.44; H15 0.68 1.06 4.75; H16 0.73 -0.38 5.83; C17 0.09 -2.18 3.95; H18 1.10 -2.39 3.58; H19 -0.01 -2.54 4.99; H20 -0.62 -2.69 3.30; C21 0.92 3.49 3.04; H22 0.86 3.16 4.10; H23 1.88 3.12 2.62; H24 0.97 4.60 3.05; N25 -0.20 2.97 2.27; C26 -1.45 3.30 2.95; H27 -2.31 2.85 2.43; H28 -1.44 2.91 3.99; H29 -1.64 4.39 3.02; Al(s) 0.84 0.78 -0.24; Al(s) -2.18 -0.09 0.11; Al(s) 0.96 -2.08 0.06; Al(s) -0.12 3.23 0.36"}}, "notes": ["Whatever has over nine atoms other than H is in a wider cell than the rest. Each energy is taken against its own cell's clean slab."], "run_times": ["a search for a fragment's poses with the learned potential PET-MAD (173 atoms): 1,327 s on 16 vCPUs (AMD EPYC).", "a search for a step's saddles with the learned potential PET-MAD (173 atoms): 1,959 s on 16 vCPUs (Intel Xeon).", "rev-vdW-DF2 search for a saddle and its ends in our DFT code, with the learned potential PET-MAD choosing the steps, 2 runs (173 atoms): 2,418 to 3,356 s each on 16 vCPUs (Intel Xeon).", "rev-vdW-DF2 relaxation of a slab in our DFT code (144 atoms): 128 s on 16 vCPUs (Intel Xeon).", "rev-vdW-DF2 single point on a slab in our DFT code, with a search for lower electronic states, 2 runs (144 atoms): 99 to 707 s each on 16 vCPUs (AMD EPYC, Intel Xeon).", "r²SCAN+rVV10 single point on a slab in our DFT code, with a search for lower electronic states, 2 runs (144 to 173 atoms): 380 to 623 s each on 16 vCPUs (Intel Xeon).", "optB88-vdW single point on a slab in our DFT code, with a search for lower electronic states, 2 runs (144 to 173 atoms): 102 to 151 s each on 16 vCPUs (AMD EPYC).", "RPBE single point on a slab in our DFT code, with a search for lower electronic states, 2 runs (144 to 173 atoms): 76 to 152 s each on 16 vCPUs (AMD EPYC, Intel Xeon).", "searches for saddles and their ends with a learned potential, and not DFT (173 atoms): 33 s on one shared H100.", "a run of our DFT code that needed more memory (173 atoms): 447 s on 16 vCPUs (AMD EPYC).", "rev-vdW-DF2 single point on a slab in our DFT code, with a search for lower electronic states (173 atoms): 491 s on 32 vCPUs (AMD EPYC).", "rev-vdW-DF2 force constants of an adsorbate by finite differences in our DFT code, 5 runs (173 atoms): 1,215 to 2,900 s each on 16 vCPUs (AMD EPYC, Intel Xeon)."]}